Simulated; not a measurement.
{"formula": "Sr2BN2F", "space_group": "Pnma", "property": "Seebeck coefficient against doping and temperature", "of": {"carriers": "holes"}, "method": {"name": "Boltzmann equation at a constant relaxation time, on r²SCAN's bands with spin–orbit coupling", "program": "The DFT code and BoltzTraP2 26.3.1", "known_error": "In our only tests with gaps over 1 eV in r²SCAN, on three oxides and TiCoSb, whose gaps reach 2.2 eV, it fell short of all 14 measured coefficients, typically by a third. Our checks add no k-points between the lines that a note describes, so a value can occasionally be off by several times what they show, above all where many bands cross near an edge, as in a supercell."}, "notes": ["Each mass is that of one parabolic band with as many holes and the same conductivity or Seebeck coefficient.", "The values without an axis are for grains of all orientations side by side.", "While one sign of carrier conducts, the coefficient depends on how the relaxation time changes with energy, and not on its length. The second set of values has scattering in proportion to the density of states, which in doped crystals missed measurements by more, nearly always falling short, and sometimes had the wrong sign.", "The highest power factor is sought among the dopings of 10¹⁷ to 10²¹ per cm³ that give the coefficient the carriers' own sign, and leave the Fermi level within 0.5 eV of the gap.", "Doping only moves the Fermi level in the static crystal's bands, which is crude at 10²¹ per cm³. Phonon drag and polarons are left out, and whether the crystal can be so doped or so heated isn't calculated.", "The remaining notes are on the crystal's structure and ground state.", "The gap in r²SCAN is typically 20 to 30% too narrow, by our tests."], "values": {"net_doping_per_cm3": [1e+18, 1e+19, 1e+20, 1e+21], "seebeck_coefficient_microvolt_per_K": {"300 K": [542, 345, 162, 39], "600 K": [633, 435, 242, 78], "900 K": [691, 493, 297, 122]}, "seebeck_coefficient_with_scattering_by_density_of_states_microvolt_per_K": {"300 K": [490, 294, 116, -5], "600 K": [574, 377, 184, 16], "900 K": [628, 430, 234, 51]}, "seebeck_coefficient_by_axis_microvolt_per_K": {"a": {"300 K": [543, 347, 164, 30], "600 K": [633, 435, 241, 71], "900 K": [689, 491, 295, 119]}, "b": {"300 K": [544, 347, 164, 48], "600 K": [638, 440, 247, 86], "900 K": [695, 497, 302, 124]}, "c": {"300 K": [534, 337, 152, 23], "600 K": [617, 419, 225, 66], "900 K": [679, 481, 286, 120]}}, "conductivity_over_relaxation_time_1e18_per_ohm_m_s": {"300 K": [0.02, 0.2, 1.9, 14], "600 K": [0.017, 0.17, 1.6, 11], "900 K": [0.012, 0.12, 1.2, 8.6]}, "conductivity_over_relaxation_time_by_axis_1e18_per_ohm_m_s": {"a": {"300 K": [0.021, 0.21, 2.0, 15], "600 K": [0.018, 0.18, 1.7, 12], "900 K": [0.013, 0.13, 1.2, 8.8]}, "b": {"300 K": [0.03, 0.3, 2.9, 22], "600 K": [0.026, 0.26, 2.5, 18], "900 K": [0.019, 0.19, 1.9, 14]}, "c": {"300 K": [0.0095, 0.095, 0.89, 4.8], "600 K": [0.0072, 0.072, 0.68, 3.9], "900 K": [0.0049, 0.049, 0.47, 3.1]}}, "fermi_level_below_the_valence_band_top_eV": {"300 K": [-0.1, -0.04, 0.04, 0.2], "600 K": [-0.26, -0.14, -0.01, 0.18], "900 K": [-0.45, -0.27, -0.09, 0.13]}, "conductivity_mass_in_electron_masses": {"300 K": [1.4, 1.4, 1.5, 2.0], "600 K": [1.7, 1.7, 1.7, 2.5], "900 K": [2.3, 2.3, 2.4, 3.3]}, "seebeck_mass_in_electron_masses": {"300 K": [1.5, 1.5, 1.5, 1.3], "600 K": [1.5, 1.5, 1.5, 1.4], "900 K": [1.5, 1.5, 1.5, 1.5]}, "highest_power_factor_over_relaxation_time_1e10_W_per_m_K2_s": {"300 K": 5.2, "600 K": 11, "900 K": 15}, "doping_at_that_power_factor_per_cm3": {"300 K": 1e+20, "600 K": 3e+20, "900 K": 4e+20}, "seebeck_coefficient_at_that_power_factor_microvolt_per_K": {"300 K": 139, "600 K": 165, "900 K": 178}, "gap_of_these_bands_eV": 3.06}, "structure": {"cell": {"a": 9.865, "b": 3.908, "c": 10.197}, "sites": [["Sr", "4c", 0.0262, 0.25, 0.1616], ["Sr", "4c", 0.1767, 0.25, 0.5201], ["B", "4c", 0.2289, 0.25, 0.8276], ["N", "4c", 0.1472, 0.25, 0.9337], ["N", "4c", 0.3173, 0.25, 0.7293], ["F", "4c", 0.4538, 0.25, 0.1005]], "relaxed_in": "r²SCAN", "starting_structure": "a measured one from the Crystallography Open Database"}, "ground_state": {"method": "r²SCAN", "program": "dft", "energy_above_hull_meV_per_atom": 0, "magnetic_order": "none"}, "notes_on_the_results": {"notes": ["The bands have a gap of 3.06 eV, against a gap of 3.06 eV without spin–orbit coupling.", "Within 0.3 eV of their top, the valence bands have maxima at Γ (one valley) and at a point near k = (0.5, 0.16, 0) (2 valleys, 0.29 eV lower). Here k is in the reciprocal axes of the conventional cell. Valleys with a barrier of under 15 meV between them count as one. Where two bands cross, the interpolation can make the crossing look like a valley.", "The sums count the calculated bands' states within 1.2 eV of the band edges, with BoltzTraP2's limit on the Fermi function's argument (fd._FD_XMAX) set to 60. For the second set, our script finds the mean squared velocity at each energy in bins of 0.005 meV, on up to eight randomly shifted k-meshes.", "BoltzTraP2 interpolated the bands from 219 k-points that symmetry leaves distinct, and misses further points near the edges by about 1 meV. The crystal's lattice planes lie up to 10.2 Å apart, so each k-point near a band edge was put on a line of 12 across the zone, at right angles to those planes. As a check, the sums were repeated with lines of half as many, and with a Fourier series that is smoother from one line to the next, each time with other random shifts. That changes the given tables of Seebeck coefficients and conductivities by 5% or less, with a coefficient's size taken as at least 86 μV/K and at most 500."]}, "run_times": {"this_property": ["r²SCAN+SOC single point with band energies, 4 runs (24 atoms, 24 k-points): from 25 s (bands at 28 k-points) to 2.0 min (bands at 143 k-points) on 16 vCPUs, summing to 4.3 min.", "BoltzTraP2, band interpolation and Boltzmann transport, 3 runs (24 atoms, 12 bands): from 12 s (219 irreducible k-points) to 17 s (155 irreducible k-points) on 4 vCPUs (Intel Xeon), summing to 43 s.", "BoltzTraP2, band interpolation and search for valleys (24 atoms, 12 bands, 82 irreducible k-points): 2 s on 4 vCPUs (Intel Xeon).", "Together these used 72 vCPU-minutes."]}}